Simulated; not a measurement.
{"material": "amorphous Si₁O₁.₇₁N₀.₁₉ on Si", "family": "amorphous insulators on silicon, germanium and other cubic channels", "design": {"channel": "Si", "host": "Si", "guest": null, "share": 0.4, "nitrogen": 0.1}, "what": "one periodic stack of amorphous Si₁O₁.₇₁N₀.₁₉ and Si(001), with two interfaces", "formula": "N10O91Si133", "method": "A stack is periodic, with two abrupt interfaces on Si(001), and has no native oxide, interlayer, hydrogen or fixed charge. The insulator has just enough extra anions to take the electrons of the faces' cut bonds. The insulator was melted and quenched between the faces by the learned potential PET-MAD, with every mass set to 25 u, under restraints that keep the channel whole, its back bonds free of anions, the anions apart and the film unpolarised. Then r²SCAN relaxed it for up to about eight steps at one k-point, with the channel's inner planes held, and lined up the two sides by the potentials at their atoms. The insulator's edges are medians over 6 cells of the glass alone, which PET-MAD quenched and r²SCAN relaxed. They are from PBE0 with 1/ε∞ of exact exchange, in one snapshot of PET-MAD's zero-point and 300 K vibrations. The channel's edges are HSE06's at r²SCAN's lattice, with the valence edge raised as spin–orbit coupling raises r²SCAN's. The code is our DFT code, but for the channel's lattice and spin–orbit shift and the glass's ε∞, which are VASP's.", "check_against_measurements": {"summary": "This method failed its check, against internal photoemission from one group on 12 channels and photoemission from seven groups on silicon. Between channels, a change in the insulator's conduction edge over the channel's valence edge was 0.68 eV off (root mean square), where 0.5 was allowed and predicting no change gives 0.70. A change of insulator was 0.69 eV off for electrons, against 0.64, and 0.87 for holes, against 0.92. Without silica, both were about twice as far off as predicting no change. Against internal photoemission, the conduction edges of insulators other than silica lay 0.5 eV too low on silicon, on average, and 0.5 eV too high on germanium. Barriers for holes were 0.7 eV too high on average, and Al₂O₃'s and HfO₂'s on silicon 0.9 to 2.3 eV too high. Nine of the alloy channels weren't compared, SiGe among them. The channel's gap, which the barrier for electrons subtracts, is unchecked, as are the density, the permittivity and the bonds.", "properties": {}}, "caveats": ["The potential feels no long-range field, and it sets where the ions near the interface end up, and so the interface's dipole. Melting eight pairs again in r²SCAN moved their mean barriers by up to 0.7 eV, and the standard errors leave that out.", "A stack has a gap if r²SCAN gives it over 0.3 eV at its one k-point. The others are averaged in, and the mean is unsound if they are the majority.", "By our own rule, a cell is partly crystallised if its cations' strongest Bragg peak is over half a perfect crystal's. Glassy ones have 0.15 to 0.4 of it, and some lie between.", "The hybrid's gaps of these glasses can miss those of real films by about 2 eV either way. Silica's is 9.9 eV against a measured 8.9 (Afanas'ev and Stesmans, 2000)."], "against_photoemission": "This very pair wasn't compared. In the check's SiO₂ on Si, the insulator's conduction edge over the channel's valence edge is 0.11 eV below the median of 3 series of measurements (whose values span 0.2 eV), and the barrier for holes is 1.13 eV above the median of 5 series of measurements (whose values span 0.5 eV). Nitrogen moves the valence edge, and this design may miss by another amount.", "this_stack": {"electron_barrier_ev": 2.307, "hole_barrier_ev": 5.123, "r2scan_gap_at_one_k_point_ev": 0.847}, "mean_of_all_stacks": {"electron_barrier_ev": 2.568, "hole_barrier_ev": 4.861, "percent_with_a_gap": 100.0}, "partly_crystallised": false, "strongest_bragg_peak_of_the_cations": 0.179, "mean_atom_of_the_channel_faces": {"bonds_to_insulator_anions": 2.125, "bonds_to_insulator_cations": 0.0, "bonds_along_the_face": 0.0, "share_with_under_four_bonds": 0.062}, "largest_force_left_ev_angstrom": 0.093, "quench_ps": 13.8, "structure_from_learned_potential": {"lattice_angstrom": [[10.88, 0.0, 0.0], [0.0, 10.88, 0.0], [0.0, 0.0, 32.346]], "sites_fractional": [["Si", 0.0244, 0.0406, 0.4142], ["Si", 0.2274, 0.2474, 0.4181], ["Si", 0.0273, 0.5194, 0.4192], ["Si", 0.2101, 0.7214, 0.4346], ["Si", 0.5453, 0.0363, 0.4232], ["Si", 0.7618, 0.2477, 0.4236], ["Si", 0.5229, 0.5383, 0.4302], ["Si", 0.7646, 0.7015, 0.4333], ["Si", 0.1365, 0.3893, 0.3741], ["Si", 0.3834, 0.1336, 0.3845], ["Si", 0.1315, 0.8781, 0.3809], ["Si", 0.3773, 0.6446, 0.3858], ["Si", 0.6238, 0.3807, 0.387], ["Si", 0.8871, 0.1511, 0.3736], ["Si", 0.6362, 0.8972, 0.3777], ["Si", 0.8724, 0.6139, 0.379], ["Si", 0.0124, 0.2662, 0.3327], ["Si", 0.2578, 0.0028, 0.3392], ["Si", 0.9995, 0.7531, 0.3385], ["Si", 0.2666, 0.5153, 0.3368], ["Si", 0.5033, 0.2563, 0.3399], ["Si", 0.763, 0.0129, 0.3349], ["Si", 0.5067, 0.7553, 0.3396], ["Si", 0.7443, 0.494, 0.3381], ["Si", 0.125, 0.125, 0.2943], ["Si", 0.375, 0.375, 0.2943], ["Si", 0.125, 0.625, 0.2943], ["Si", 0.375, 0.875, 0.2943], ["Si", 0.625, 0.125, 0.2943], ["Si", 0.875, 0.375, 0.2943], ["Si", 0.625, 0.625, 0.2943], ["Si", 0.875, 0.875, 0.2943], ["Si", 0.0, 0.0, 0.2523], ["Si", 0.25, 0.25, 0.2523], ["Si", 0.0, 0.5, 0.2523], ["Si", 0.25, 0.75, 0.2523], ["Si", 0.5, 0.0, 0.2523], ["Si", 0.75, 0.25, 0.2523], ["Si", 0.5, 0.5, 0.2523], ["Si", 0.75, 0.75, 0.2523], ["Si", 0.125, 0.375, 0.2102], ["Si", 0.375, 0.125, 0.2102], ["Si", 0.125, 0.875, 0.2102], ["Si", 0.375, 0.625, 0.2102], ["Si", 0.625, 0.375, 0.2102], ["Si", 0.875, 0.125, 0.2102], ["Si", 0.625, 0.875, 0.2102], ["Si", 0.875, 0.625, 0.2102], ["Si", 0.0, 0.25, 0.1682], ["Si", 0.25, 0.0, 0.1682], ["Si", 0.0, 0.75, 0.1682], ["Si", 0.25, 0.5, 0.1682], ["Si", 0.5, 0.25, 0.1682], ["Si", 0.75, 0.0, 0.1682], ["Si", 0.5, 0.75, 0.1682], ["Si", 0.75, 0.5, 0.1682], ["Si", 0.125, 0.125, 0.1261], ["Si", 0.375, 0.375, 0.1261], ["Si", 0.125, 0.625, 0.1261], ["Si", 0.375, 0.875, 0.1261], ["Si", 0.625, 0.125, 0.1261], ["Si", 0.875, 0.375, 0.1261], ["Si", 0.625, 0.625, 0.1261], ["Si", 0.875, 0.875, 0.1261], ["Si", 0.991, 0.0008, 0.0818], ["Si", 0.2437, 0.2548, 0.0852], ["Si", 0.0053, 0.498, 0.0833], ["Si", 0.2499, 0.7439, 0.0839], ["Si", 0.5005, 0.9974, 0.0865], ["Si", 0.7563, 0.2406, 0.084], ["Si", 0.5025, 0.5001, 0.0862], ["Si", 0.7521, 0.7487, 0.0824], ["Si", 0.1297, 0.3755, 0.0384], ["Si", 0.3668, 0.1207, 0.049], ["Si", 0.1164, 0.8666, 0.0441], ["Si", 0.3754, 0.6114, 0.0425], ["Si", 0.6274, 0.3709, 0.048], ["Si", 0.8612, 0.1153, 0.0338], ["Si", 0.6167, 0.8723, 0.0423], ["Si", 0.8736, 0.6135, 0.0417], ["Si", 0.9764, 0.271, 0.9997], ["Si", 0.2632, 0.9775, 0.0082], ["Si", 0.0006, 0.7372, 0.0005], ["Si", 0.2999, 0.4585, 0.9961], ["Si", 0.4947, 0.2467, 0.0115], ["Si", 0.6739, 0.0233, 0.993], ["Si", 0.4685, 0.7652, 0.0033], ["Si", 0.7648, 0.4619, 0.0023], ["O", 0.1931, 0.6194, 0.7443], ["O", 0.1069, 0.5657, 0.885], ["O", 0.6364, 0.4082, 0.7235], ["Si", 0.9378, 0.3755, 0.4948], ["O", 0.8376, 0.9762, 0.8709], ["Si", 0.2123, 0.4598, 0.4771], ["O", 0.6319, 0.5967, 0.6794], ["Si", 0.0729, 0.8493, 0.6509], ["O", 0.8745, 0.3217, 0.7048], ["O", 0.9837, 0.2551, 0.5226], ["Si", 0.1671, 0.2421, 0.6214], ["O", 0.4871, 0.4964, 0.4781], ["Si", 0.9791, 0.3925, 0.6793], ["O", 0.7422, 0.8579, 0.4239], ["O", 0.5105, 0.4487, 0.826], ["O", 0.7021, 0.6181, 0.5427], ["O", 0.8975, 0.8082, 0.9717], ["Si", 0.4023, 0.0492, 0.553], ["O", 0.4009, 0.3459, 0.988], ["O", 0.6007, 0.6813, 0.8304], ["O", 0.6662, 0.9119, 0.8169], ["O", 0.8873, 0.5927, 0.9271], ["O", 0.68, 0.5179, 0.9635], ["O", 0.2731, 0.723, 0.9091], ["Si", 0.9852, 0.9455, 0.8799], ["Si", 0.3886, 0.6417, 0.9263], ["Si", 0.3776, 0.4542, 0.8493], ["Si", 0.3185, 0.2102, 0.6957], ["Si", 0.3262, 0.4364, 0.6547], ["Si", 0.0839, 0.9395, 0.7419], ["O", 0.4377, 0.8349, 0.801], ["O", 0.5135, 0.2237, 0.6089], ["Si", 0.5903, 0.9421, 0.5092], ["Si", 0.3146, 0.6243, 0.7156], ["O", 0.0083, 0.8529, 0.7737], ["O", 0.2087, 0.8309, 0.4706], ["O", 0.1225, 0.1447, 0.4318], ["Si", 0.9814, 0.8716, 0.5634], ["Si", 0.7649, 0.0154, 0.83], ["O", 0.384, 0.0019, 0.5998], ["N", 0.6902, 0.1065, 0.4387], ["N", 0.4969, 0.7269, 0.9513], ["N", 0.2234, 0.9115, 0.7684], ["N", 0.8672, 0.3646, 0.9854], ["O", 0.9431, 0.0135, 0.5498], ["O", 0.4754, 0.4357, 0.6577], ["O", 0.0857, 0.3204, 0.8511], ["O", 0.4592, 0.6191, 0.5507], ["O", 0.2026, 0.1622, 0.8999], ["O", 0.2141, 0.8788, 0.639], ["Si", 0.1204, 0.8665, 0.8096], ["Si", 0.1208, 0.108, 0.9367], ["N", 0.0373, 0.5175, 0.7996], ["Si", 0.5989, 0.8238, 0.9239], ["Si", 0.8385, 0.6353, 0.524], ["Si", 0.6603, 0.7218, 0.6555], ["O", 0.0574, 0.3044, 0.648], ["O", 0.3488, 0.1875, 0.5518], ["O", 0.2411, 0.1581, 0.8174], ["O", 0.0091, 0.0216, 0.923], ["Si", 0.8759, 0.7456, 0.9262], ["O", 0.0719, 0.664, 0.4266], ["Si", 0.7395, 0.5754, 0.9222], ["Si", 0.1352, 0.5879, 0.8352], ["O", 0.2736, 0.3497, 0.6922], ["Si", 0.1758, 0.1656, 0.7722], ["O", 0.942, 0.6383, 0.7268], ["O", 0.137, 0.0581, 0.5089], ["O", 0.5453, 0.0519, 0.5395], ["O", 0.5833, 0.8211, 0.6812], ["O", 0.3632, 0.7628, 0.7215], ["Si", 0.5811, 0.5534, 0.8526], ["Si", 0.923, 0.647, 0.6762], ["O", 0.4823, 0.3899, 0.5535], ["O", 0.2899, 0.1591, 0.7401], ["O", 0.2733, 0.3348, 0.457], ["O", 0.0506, 0.7054, 0.6592], ["N", 0.2893, 0.5371, 0.9496], ["N", 0.7217, 0.7329, 0.916], ["Si", 0.5552, 0.8258, 0.8313], ["O", 0.6278, 0.6466, 0.4389], ["Si", 0.1974, 0.9193, 0.5103], ["Si", 0.5659, 0.1802, 0.6526], ["N", 0.287, 0.3466, 0.6119], ["O", 0.8885, 0.492, 0.524], ["Si", 0.169, 0.6236, 0.9265], ["O", 0.5679, 0.8179, 0.5341], ["Si", 0.0229, 0.3605, 0.8068], ["O", 0.2836, 0.575, 0.6681], ["N", 0.0908, 0.9668, 0.8456], ["O", 0.6907, 0.5046, 0.8809], ["Si", 0.5854, 0.6936, 0.5597], ["Si", 0.5012, 0.9432, 0.684], ["Si", 0.7299, 0.2989, 0.7107], ["O", 0.0651, 0.2208, 0.9628], ["O", 0.2735, 0.5306, 0.8275], ["O", 0.8568, 0.0572, 0.7923], ["O", 0.4622, 0.2007, 0.6883], ["O", 0.2169, 0.0333, 0.9652], ["O", 0.6442, 0.9443, 0.9499], ["O", 0.5845, 0.1453, 0.9874], ["O", 0.4638, 0.9657, 0.7326], ["O", 0.8322, 0.3207, 0.4631], ["Si", 0.3231, 0.9757, 0.6433], ["Si", 0.7939, 0.1943, 0.7924], ["O", 0.1114, 0.163, 0.584], ["Si", 0.2102, 0.2377, 0.8582], ["O", 0.3295, 0.3285, 0.8674], ["O", 0.0896, 0.669, 0.9657], ["O", 0.0675, 0.085, 0.7515], ["O", 0.0505, 0.9228, 0.6937], ["Si", 0.3696, 0.8717, 0.7572], ["O", 0.6882, 0.2513, 0.6656], ["O", 0.8363, 0.6895, 0.477], ["O", 0.5165, 0.9537, 0.4654], ["O", 0.0672, 0.4467, 0.7147], ["O", 0.7372, 0.9463, 0.5], ["O", 0.1195, 0.8477, 0.5459], ["O", 0.4509, 0.559, 0.8854], ["O", 0.929, 1.0, 0.4534], ["O", 0.6109, 0.721, 0.6083], ["O", 0.2456, 0.1337, 0.6553], ["O", 0.4338, 0.54, 0.7291], ["Si", 0.782, 0.9852, 0.4542], ["O", 0.3358, 0.9487, 0.5248], ["O", 0.7039, 0.1563, 0.8319], ["O", 0.2572, 0.5933, 0.4599], ["O", 0.9726, 0.7997, 0.8944], ["O", 0.9144, 0.5091, 0.6565], ["O", 0.3665, 0.8741, 0.9983], ["O", 0.151, 0.7292, 0.8259], ["Si", 0.4266, 0.497, 0.5239], ["Si", 0.544, 0.4953, 0.6983], ["Si", 0.0403, 0.1257, 0.5399], ["O", 0.809, 0.7327, 0.6615], ["O", 0.8828, 0.3104, 0.8028], ["O", 0.904, 0.7474, 0.5508], ["O", 0.5277, 0.8549, 0.8803], ["O", 0.2784, 0.4663, 0.5227], ["O", 0.1115, 0.2988, 0.7729], ["Si", 0.4097, 0.2924, 0.581], ["N", 0.055, 0.446, 0.4683], ["Si", 0.056, 0.5595, 0.7472], ["O", 0.9842, 0.8873, 0.6134], ["O", 0.5926, 0.0359, 0.6586], ["O", 0.7187, 0.2095, 0.75]]}, "structure_after_r2scan": {"lattice_angstrom": [[10.88, 0.0, 0.0], [0.0, 10.88, 0.0], [0.0, 0.0, 32.346]], "sites_fractional": [["Si", 0.0202, 0.0402, 0.4121], ["Si", 0.2246, 0.2454, 0.4161], ["Si", 0.0245, 0.5175, 0.4175], ["Si", 0.2081, 0.7224, 0.4298], ["Si", 0.5425, 0.0342, 0.4213], ["Si", 0.7575, 0.2464, 0.4221], ["Si", 0.5206, 0.5346, 0.428], ["Si", 0.7623, 0.6989, 0.4307], ["Si", 0.134, 0.3881, 0.3727], ["Si", 0.3808, 0.1316, 0.383], ["Si", 0.1281, 0.8769, 0.3807], ["Si", 0.3747, 0.6404, 0.3855], ["Si", 0.6206, 0.3787, 0.3861], ["Si", 0.8833, 0.1509, 0.3727], ["Si", 0.6292, 0.8967, 0.3751], ["Si", 0.871, 0.613, 0.3767], ["Si", 0.0106, 0.2641, 0.332], ["Si", 0.2543, 0.0004, 0.3385], ["Si", 0.9996, 0.753, 0.3376], ["Si", 0.2656, 0.514, 0.3361], ["Si", 0.5021, 0.2547, 0.3389], ["Si", 0.7615, 0.0114, 0.3343], ["Si", 0.5038, 0.7509, 0.3388], ["Si", 0.742, 0.4921, 0.3371], ["Si", 0.125, 0.125, 0.2943], ["Si", 0.375, 0.375, 0.2943], ["Si", 0.125, 0.625, 0.2943], ["Si", 0.375, 0.875, 0.2943], ["Si", 0.625, 0.125, 0.2943], ["Si", 0.875, 0.375, 0.2943], ["Si", 0.625, 0.625, 0.2943], ["Si", 0.875, 0.875, 0.2943], ["Si", 0.0, 0.0, 0.2523], ["Si", 0.25, 0.25, 0.2523], ["Si", 0.0, 0.5, 0.2523], ["Si", 0.25, 0.75, 0.2523], ["Si", 0.5, 0.0, 0.2523], ["Si", 0.75, 0.25, 0.2523], ["Si", 0.5, 0.5, 0.2523], ["Si", 0.75, 0.75, 0.2523], ["Si", 0.125, 0.375, 0.2102], ["Si", 0.375, 0.125, 0.2102], ["Si", 0.125, 0.875, 0.2102], ["Si", 0.375, 0.625, 0.2102], ["Si", 0.625, 0.375, 0.2102], ["Si", 0.875, 0.125, 0.2102], ["Si", 0.625, 0.875, 0.2102], ["Si", 0.875, 0.625, 0.2102], ["Si", 0.0, 0.25, 0.1682], ["Si", 0.25, 0.0, 0.1682], ["Si", 0.0, 0.75, 0.1682], ["Si", 0.25, 0.5, 0.1682], ["Si", 0.5, 0.25, 0.1682], ["Si", 0.75, 0.0, 0.1682], ["Si", 0.5, 0.75, 0.1682], ["Si", 0.75, 0.5, 0.1682], ["Si", 0.125, 0.125, 0.1261], ["Si", 0.375, 0.375, 0.1261], ["Si", 0.125, 0.625, 0.1261], ["Si", 0.375, 0.875, 0.1261], ["Si", 0.625, 0.125, 0.1261], ["Si", 0.875, 0.375, 0.1261], ["Si", 0.625, 0.625, 0.1261], ["Si", 0.875, 0.875, 0.1261], ["Si", 0.9897, 0.0014, 0.0814], ["Si", 0.2437, 0.2541, 0.0849], ["Si", 0.0052, 0.4979, 0.0827], ["Si", 0.2488, 0.7436, 0.0835], ["Si", 0.4998, 0.9973, 0.086], ["Si", 0.7557, 0.2406, 0.0834], ["Si", 0.5029, 0.4996, 0.0857], ["Si", 0.7523, 0.7494, 0.0819], ["Si", 0.1273, 0.3718, 0.0374], ["Si", 0.3659, 0.1195, 0.0481], ["Si", 0.1145, 0.8657, 0.0433], ["Si", 0.3742, 0.6104, 0.0418], ["Si", 0.6259, 0.3697, 0.0467], ["Si", 0.8605, 0.1155, 0.0328], ["Si", 0.6153, 0.8724, 0.041], ["Si", 0.8711, 0.6127, 0.0406], ["Si", 0.9731, 0.2708, 0.9978], ["Si", 0.2612, 0.9766, 0.0077], ["Si", 0.9981, 0.7363, 0.9994], ["Si", 0.2981, 0.455, 0.9962], ["Si", 0.4929, 0.2451, 0.0101], ["Si", 0.6702, 0.0242, 0.9918], ["Si", 0.4642, 0.7669, 0.0029], ["Si", 0.7636, 0.461, 0.0011], ["O", 0.1892, 0.6142, 0.7417], ["O", 0.1051, 0.5624, 0.8838], ["O", 0.6361, 0.4056, 0.7206], ["Si", 0.9358, 0.3726, 0.4928], ["O", 0.8332, 0.9754, 0.869], ["Si", 0.2098, 0.4578, 0.4748], ["O", 0.6271, 0.5902, 0.6749], ["Si", 0.0683, 0.8467, 0.6492], ["O", 0.8712, 0.3153, 0.7011], ["O", 0.9812, 0.2513, 0.5203], ["Si", 0.1639, 0.2383, 0.6191], ["O", 0.4862, 0.4919, 0.4761], ["Si", 0.9768, 0.3887, 0.6774], ["O", 0.7398, 0.855, 0.4215], ["O", 0.5067, 0.4478, 0.825], ["O", 0.6972, 0.6122, 0.5391], ["O", 0.8976, 0.8076, 0.9693], ["Si", 0.3992, 0.0424, 0.5518], ["O", 0.3991, 0.3436, 0.986], ["O", 0.5957, 0.6782, 0.8285], ["O", 0.6593, 0.9101, 0.815], ["O", 0.8854, 0.5912, 0.9243], ["O", 0.6776, 0.5172, 0.9622], ["O", 0.2706, 0.7184, 0.9075], ["Si", 0.9807, 0.9434, 0.878], ["Si", 0.3857, 0.6401, 0.9268], ["Si", 0.3749, 0.4526, 0.8491], ["Si", 0.3135, 0.2052, 0.6948], ["Si", 0.3227, 0.4309, 0.6531], ["Si", 0.0794, 0.9365, 0.74], ["O", 0.4339, 0.8309, 0.7996], ["O", 0.5097, 0.2176, 0.6072], ["Si", 0.5865, 0.9372, 0.5068], ["Si", 0.3114, 0.6197, 0.7138], ["O", 0.0039, 0.8466, 0.7705], ["O", 0.2075, 0.8258, 0.4687], ["O", 0.1188, 0.144, 0.4297], ["Si", 0.9763, 0.868, 0.5613], ["Si", 0.7588, 0.0126, 0.8287], ["O", 0.3829, 0.9948, 0.5987], ["N", 0.6867, 0.1042, 0.4362], ["N", 0.4952, 0.725, 0.9507], ["N", 0.2182, 0.9065, 0.7661], ["N", 0.8674, 0.3679, 0.9826], ["O", 0.9385, 0.0101, 0.5476], ["O", 0.4717, 0.4285, 0.6559], ["O", 0.0827, 0.3143, 0.8493], ["O", 0.4562, 0.6131, 0.5491], ["O", 0.2002, 0.1548, 0.8982], ["O", 0.2102, 0.875, 0.637], ["Si", 0.1134, 0.8604, 0.8076], ["Si", 0.1159, 0.1075, 0.936], ["N", 0.0359, 0.512, 0.7982], ["Si", 0.5963, 0.8222, 0.9236], ["Si", 0.8347, 0.6319, 0.5216], ["Si", 0.657, 0.7168, 0.6526], ["O", 0.0552, 0.3011, 0.6457], ["O", 0.3452, 0.1806, 0.5505], ["O", 0.2382, 0.1541, 0.8161], ["O", 0.0075, 0.0194, 0.9203], ["Si", 0.8738, 0.7437, 0.9244], ["O", 0.0685, 0.6608, 0.4246], ["Si", 0.7375, 0.574, 0.9213], ["Si", 0.133, 0.5834, 0.8346], ["O", 0.2688, 0.3441, 0.6902], ["Si", 0.1709, 0.1604, 0.7715], ["O", 0.9383, 0.6315, 0.7251], ["O", 0.1331, 0.0531, 0.5066], ["O", 0.5416, 0.0456, 0.5377], ["O", 0.5756, 0.8144, 0.6777], ["O", 0.3585, 0.7591, 0.7196], ["Si", 0.5777, 0.5517, 0.8521], ["Si", 0.9198, 0.6424, 0.6748], ["O", 0.4785, 0.3825, 0.5507], ["O", 0.2831, 0.1516, 0.7383], ["O", 0.2709, 0.3315, 0.4552], ["O", 0.0464, 0.7031, 0.6576], ["N", 0.2867, 0.5334, 0.9488], ["N", 0.7191, 0.7317, 0.9141], ["Si", 0.5507, 0.8224, 0.8309], ["O", 0.6251, 0.644, 0.4357], ["Si", 0.1933, 0.9134, 0.5081], ["Si", 0.5605, 0.1755, 0.6514], ["N", 0.284, 0.3418, 0.6099], ["O", 0.887, 0.4897, 0.5217], ["Si", 0.1675, 0.6193, 0.926], ["O", 0.5635, 0.8119, 0.531], ["Si", 0.0206, 0.3552, 0.8056], ["O", 0.2813, 0.5703, 0.6659], ["N", 0.0817, 0.9643, 0.8417], ["O", 0.6882, 0.503, 0.8796], ["Si", 0.5823, 0.6884, 0.5569], ["Si", 0.4962, 0.9376, 0.683], ["Si", 0.7275, 0.2939, 0.7087], ["O", 0.0568, 0.2236, 0.9586], ["O", 0.2712, 0.5268, 0.8257], ["O", 0.8497, 0.0514, 0.7901], ["O", 0.4567, 0.1962, 0.6868], ["O", 0.2094, 0.035, 0.9654], ["O", 0.6415, 0.9449, 0.9481], ["O", 0.5798, 0.1447, 0.9842], ["O", 0.4596, 0.9598, 0.7311], ["O", 0.829, 0.3196, 0.4613], ["Si", 0.3183, 0.9729, 0.6419], ["Si", 0.7902, 0.1896, 0.7906], ["O", 0.1082, 0.1586, 0.582], ["Si", 0.2079, 0.2331, 0.8575], ["O", 0.326, 0.3255, 0.8657], ["O", 0.0857, 0.6677, 0.9639], ["O", 0.0628, 0.0817, 0.7496], ["O", 0.0466, 0.9225, 0.6914], ["Si", 0.365, 0.8663, 0.7564], ["O", 0.6833, 0.2455, 0.6638], ["O", 0.8321, 0.6871, 0.4748], ["O", 0.5124, 0.9508, 0.4632], ["O", 0.0632, 0.4416, 0.7131], ["O", 0.7331, 0.9435, 0.4975], ["O", 0.113, 0.8424, 0.5432], ["O", 0.4468, 0.5576, 0.8843], ["O", 0.9262, 0.997, 0.4515], ["O", 0.6114, 0.7189, 0.6051], ["O", 0.2432, 0.1273, 0.6533], ["O", 0.4319, 0.5369, 0.7266], ["Si", 0.7793, 0.9822, 0.4519], ["O", 0.3307, 0.9429, 0.5239], ["O", 0.6993, 0.1542, 0.8297], ["O", 0.2541, 0.5889, 0.4564], ["O", 0.9678, 0.7973, 0.8912], ["O", 0.9135, 0.5055, 0.654], ["O", 0.3643, 0.8762, 0.9939], ["O", 0.1467, 0.7236, 0.8227], ["Si", 0.4234, 0.492, 0.5217], ["Si", 0.5413, 0.4909, 0.6959], ["Si", 0.0368, 0.1214, 0.5376], ["O", 0.8052, 0.7276, 0.6597], ["O", 0.8809, 0.3054, 0.7994], ["O", 0.8969, 0.7449, 0.5489], ["O", 0.5243, 0.8518, 0.8794], ["O", 0.2753, 0.4639, 0.5205], ["O", 0.109, 0.2948, 0.771], ["Si", 0.4063, 0.2868, 0.5791], ["N", 0.0524, 0.4415, 0.466], ["Si", 0.0528, 0.5538, 0.7462], ["O", 0.9812, 0.8842, 0.6113], ["O", 0.5864, 0.031, 0.6574], ["O", 0.716, 0.205, 0.7477]]}, "definitions": "The barrier for holes is the channel's valence edge less the insulator's, and that for electrons is the insulator's conduction edge less the channel's. By our own rule, the glass's valence edge passes over one filled level for every 20 anions, which in oxides usually puts it 0.2 to 0.7 eV under the highest, and with nitrogen can put it further. Its conduction edge passes over up to as many empty levels that are spread over fewer than ten atoms.", "run_times": ["r²SCAN and HSE06 on the channel's crystal in our DFT code (8 atoms): 26 s on 16 vCPUs (Intel Xeon).", "melt, quench and vibrations of the glass with PET-MAD, 6 runs (119 atoms): 1,652 to 2,579 s each on 4 vCPUs (AMD EPYC).", "r²SCAN relaxation of the glass in our DFT code, 6 runs (119 atoms): 101 to 241 s each on 16 vCPUs (AMD EPYC, Intel Xeon).", "levels of the glass in our DFT code, once with HSE06 and twice with dielectric-dependent PBE0, 6 runs (119 atoms): 208 to 285 s each on 16 vCPUs (AMD EPYC).", "melt and quench of the insulator on the channel with PET-MAD, 10 runs (234 atoms): 752 to 1,175 s each on 16 vCPUs (AMD EPYC, Intel Xeon).", "r²SCAN relaxation of the stack in our DFT code, 10 runs (234 atoms): 81 to 253 s each on 16 vCPUs (AMD EPYC, Intel Xeon)."]}